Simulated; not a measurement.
{"formula": "YS", "space_group": "Fm-3m", "property": "relaxed structure and formation energy", "method": {"name": "r²SCAN", "program": "dft", "known_error": "On compounds other than oxides and halides in our tests, it missed measured formation enthalpies by 0.06 eV per atom and volumes by 1.6% on average. Its competing phases and elements may have used one too. Put on one zero, their energies agreed within 0.13 meV per atom in nine of ten, but about one magnetic run in fifty ended in another state."}, "notes": ["A learned potential took the relaxation's first steps, and DFT finished it. No distortion of lower symmetry was looked for, except any that an order of spins or orbitals brings, so the crystal may be unstable against one.", "The hull is built from a list of measured and predicted phases of these elements, in the same method. Most of those were relaxed by a learned potential and then loosely by DFT, which in a few left the potential's cell as it was.", "In our tests the cohesive energies of 22 transition metals missed by 0.4 eV per atom on average, and a compound carries its elements' errors in proportion.", "The states at the Fermi level are averaged over about 0.1 eV.", "The formation energy is relative to hcp Y (ferromagnetic in r²SCAN, unlike the real metal; the moments lower that metal by about 40 meV per Y atom) and orthorhombic S₈."], "values": {"formation_energy_eV_per_atom": -2.263, "energy_above_hull_meV_per_atom": 0, "cohesive_energy_eV_per_atom": 5.8, "band_gap_eV": 0.0, "states_at_fermi_level_per_eV_per_atom": 0.45, "unenhanced_sommerfeld_coefficient_mJ_per_K2_per_mol_of_atoms": 1.06, "density_g_per_cm3": 4.76, "volume_Å3_per_atom": 21.09, "magnetic_order": "none", "dimensions_of_bonding": 3, "is_polar": false, "nearest_neighbours_Å": {"Y–S": 2.76}, "neighbours": {"Y": "6 S at 2.76 Å [YS₆ octahedron]", "S": "6 Y at 2.76 Å"}, "shortest_distances_of_other_pairs_Å": {"Y–Y": 3.91}, "lowest_mixture_of_other_formulas": [{"formula": "Y10S9", "space_group": "P-1", "share_of_atoms": 0.559, "formation_energy_eV_per_atom": -2.15, "structure_is_from": "our own calculations"}, {"formula": "Y7S8", "space_group": "Fm-3m", "share_of_atoms": 0.441, "formation_energy_eV_per_atom": -2.345, "structure_is_by_analogy": true}], "energy_above_that_mixture_meV_per_atom": -28}, "measured": ["Measured at an unlisted temperature: a = 5.487 Å (High Temperature Science 2, 398, 1970; COD 1539528). The relaxed volume is 2.1% larger.", "The measured bulk modulus is 93 ± 5 GPa, by x-ray diffraction under pressure, on a powder (Vaitheeswaran et al., Physical Review B, 2011).", "The measured isotropic shear modulus is 48.9 GPa, from the elastic constants, on a single crystal (assessed by Soboleva et al., IOP Conference Series: Materials Science and Engineering, 2016).", "The measured isotropic Young's modulus is 125.5 GPa, from the elastic constants, on a single crystal (assessed by Soboleva et al., IOP Conference Series: Materials Science and Engineering, 2016).", "The measured isotropic Poisson's ratio is 0.284, from the elastic constants, on a single crystal (assessed by Soboleva et al., IOP Conference Series: Materials Science and Engineering, 2016).", "The measured longitudinal speed of sound is 5.79 km/s, from the elastic constants, on a single crystal (assessed by Soboleva et al., IOP Conference Series: Materials Science and Engineering, 2016).", "The measured transverse speed of sound is 3.18 km/s, from the elastic constants, on a single crystal (assessed by Soboleva et al., IOP Conference Series: Materials Science and Engineering, 2016).", "The measured melting point is 2333 K (quoted by Modukuru et al., Journal of Vacuum Science & Technology B, 2001).", "The measured elastic constants are C₁₁ = 250 GPa, C₁₂ = 20 GPa and C₄₄ = 30 GPa (quoted by Vaitheeswaran et al., Physical Review B, 2011).", "Measured: Sommerfeld coefficient 1.5 mJ/(K²·mol of atoms) (single crystal, uncertainty 0.001, thermal relaxation calorimetry).", "Measured: band gap 0 eV (a metal, no gap).", "Measured: density 4.92 g/cm³ (cubic).", "Measured: density 4.95 g/cm³ (cubic, theoretical density).", "Measured: volume 20.65 Å³/atom (diffraction)."], "structure": {"cell": {"a": 5.526}, "sites": [["Y", "4a", 0, 0, 0], ["S", "4b", 0.5, 0.5, 0.5]], "relaxed_in": "r²SCAN", "before_relaxation": {"source": "a measured one from the Crystallography Open Database", "space_group": "Fm-3m", "cell": {"a": 5.487}, "sites": [["Y", "4a", 0, 0, 0], ["S", "4b", 0.5, 0.5, 0.5]]}}, "notes_on_the_results": {"notes": ["Through its 6 S, Y shares edges with 12 Y, and corners with 6 Y (Y–S–Y 180°).", "Learned potentials relaxed some other structures of this formula and put them higher, and DFT didn't calculate them. The nearest are in space groups P-6m2 and I4/mmm, and are estimated to lie about 120 and 250 meV per atom higher.", "The relaxed crystal is itself among the listed phases, one from the Materials Project, and the Materials Project or the COD lists a sample in its space group.", "No lower state came from starting with parallel spins."]}, "run_times": {"relaxation_and_ground_state": ["r²SCAN single point, 4 runs (2 atoms): from 4 s to 7 s (both of those: 11×11×11 k-mesh, spin-polarised, light settings) on 4 vCPUs (AMD EPYC), summing to 21 s.", "r²SCAN relaxation, 2 runs (2 atoms, 4 steps): 6 s (13×13×13 k-mesh) and 10 s (17×17×17 k-mesh) on 4 vCPUs (AMD EPYC).", "r²SCAN single point with band energies (2 atoms, 1,024 k-points, bands at 177 k-points): 6 s on 4 vCPUs (AMD EPYC).", "Together these used 2.9 vCPU-minutes."]}}